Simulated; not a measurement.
{"material": "amorphous Si₀.₇Y₀.₃O₁.₈₅ on GaN", "family": "amorphous insulators on GaN and silicon carbide", "design": {"channel": "GaN", "host": "Si", "guest": "Y", "share": 0.3, "nitrogen": 0}, "what": "band alignment of amorphous Si₀.₇Y₀.₃O₁.₈₅ on GaN(0001)", "method": "The line-up is the mean of 10 stacks in r²SCAN, and the insulator's edges are the median of 6 vibrating cells in dielectric-dependent PBE0. All were quenched with the learned potential PET-MAD. The channel's edges are HSE06's, with spin–orbit coupling. The code is our DFT code, but for the channel's lattice and spin–orbit shift and the permittivity, which are VASP's. The interfaces are abrupt, with no interlayer. A stack has a gap if r²SCAN gives it over 0.3 eV at its one k-point. The others are averaged in, and the barriers are unsound if they are the majority. The optical permittivity is from r²SCAN in VASP.", "check_against_measurements": {"summary": "Barriers for holes were compared with 18 photoemission values from three groups, mostly of simple oxides on GaN. A change of insulator within one group's values was 0.63 eV off, against 1.03 eV for predicting no change, but among the metal oxides alone it was hardly better than predicting no change. Barriers for electrons failed the same check (1.6 eV off, no better than no change), and oxynitrides, the interface's own dipole and the other properties are unchecked.", "properties": {"barrier for holes": {"bar": "missed, with an error in a change of 0.63 eV, where 0.5 was allowed and predicting no change gives 1.03", "least_change_taken_as_resolved": "0.65 eV"}}, "failed": {"barrier for electrons": "an error in a change of 1.63 eV, against a bar of 0.50 and 1.60 for predicting no change"}}, "caveats": ["The hybrid's gaps of these glasses can miss those of real films by about 2 eV either way. Silica's is 9.9 eV against a measured 8.9 (Afanas'ev and Stesmans, 2000), and MgO's barriers on GaN are 2.3 eV for holes and 0.1 for electrons, against a measured 1.2 and 2.8 (Supardan and colleagues, 2019)."], "caution": "Some of these results are doubtful; see the notes after them.", "against_photoemission": "This very pair wasn't compared. In the check's SiO₂ on GaN, the barrier for holes is within 0.1 eV of the median of 2 series of measurements (whose values span 1.2 eV). This design may miss by another amount.", "percent_of_stacks_with_a_gap": 100.0, "channel_gap_ev": 3.154, "values": {"electron_barrier_ev": 3.252, "hole_barrier_ev": 1.406, "insulator_gap_ev": 7.812, "density_g_cm3": 3.134, "optical_permittivity": 2.604}, "standard_errors_of_sampling": {"electron_barrier_ev": 0.138, "hole_barrier_ev": 0.122, "insulator_gap_ev": 0.133, "density_g_cm3": 0.021, "optical_permittivity": 0.009}, "definitions": "The barrier for holes is the channel's valence edge less the insulator's, and that for electrons is the insulator's conduction edge less the channel's. By our own rule, the glass's valence edge passes over one filled level for every 20 anions, which in oxides usually puts it 0.2 to 0.7 eV under the highest, and with nitrogen can put it further. Its conduction edge passes over up to as many empty levels that are spread over fewer than ten atoms.", "notes_on_the_results": {"known_limit": "Against 12 measured cases on GaN and SiC, ten of this method's conduction edges were within about 0.8 eV, as often high as low. MgO's was about 3 eV too low, and that of an oxide of Al and Ti 1.5 eV too high. So a change in the barrier for electrons between insulators was no better than predicting none. "}, "run_times": ["r²SCAN and HSE06 on the channel's crystal in our DFT code (4 atoms): 11 s on 16 vCPUs (Intel Xeon).", "melt, quench and vibrations of the glass with PET-MAD, 6 runs (114 atoms): 1,018 to 1,078 s each on 4 vCPUs (Intel Xeon).", "r²SCAN relaxation of the glass in our DFT code, 6 runs (114 atoms): 362 to 572 s each on 16 vCPUs (AMD EPYC, Intel Xeon).", "levels of the glass in our DFT code, once with HSE06 and twice with dielectric-dependent PBE0, 6 runs (114 atoms): 192 to 746 s each on 16 vCPUs (AMD EPYC, Intel Xeon).", "melt and quench of the insulator on the channel with PET-MAD, 10 runs (291 atoms): 843 to 1,923 s each on 16 vCPUs (AMD EPYC, Intel Xeon).", "r²SCAN relaxation of the stack in our DFT code, 10 runs (381 atoms): 262 to 551 s each on 16 vCPUs (AMD EPYC, Intel Xeon)."]}